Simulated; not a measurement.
{"material": "amorphous Fe₇₁P₁₈Mo₆B₅", "nominal_atomic_percent": {"B": 5.0, "Fe": 71.0, "Mo": 6.0, "P": 18.0}, "how_its_cells_were_made": "The learned potential PET-OMat-S 1.0 cooled 4 melts of about 100 atoms (starting temperature 2300 to 2500 K) at 64 to 70 K/ps, with its pressure corrected to DFT's, to 45% of their starting temperature, and then to 300 K in a few ps. VASP, in r²SCAN at one k-point, with collinear spin from a ferromagnetic start, then relaxed each glass's atoms and volume at 0 K. So fast a quench leaves more disorder than a real glass has, and the composition may really crystallise or unmix.", "cell": "Number 1 of 3. One cell's values scatter about the glass's.", "atoms_in_the_cell": {"B": 5, "Fe": 73, "Mo": 6, "P": 19}, "structure": {"method": "A learned potential's quench, relaxed in r²SCAN by VASP.", "cubic_cell_side_angstrom": 10.663, "positions_angstrom": {"B": [[4.97, 5.61, 9.98], [1.33, 7.17, 5.67], [5.31, 7.72, 2.18], [9.23, 9.21, 9.55], [9.8, 2.64, 8.4]], "Fe": [[3.28, 7.08, 2.32], [0.95, 3.74, 7.72], [3.02, 8.45, 5.87], [3.78, 2.94, 4.47], [5.38, 2.27, 6.76], [9.42, 6.11, 3.05], [0.38, 10.27, 3.04], [4.85, 3.09, 2.25], [8.93, 7.21, 8.14], [0.99, 7.42, 3.55], [0.29, 1.14, 7.18], [7.62, 4.11, 1.19], [7.36, 3.73, 6.04], [6.07, 2.32, 4.45], [3.96, 9.25, 1.34], [2.46, 5.72, 6.94], [1.51, 5.86, 9.32], [6.97, 4.91, 3.58], [5.33, 3.73, 10.64], [0.68, 9.24, 5.43], [1.22, 8.72, 1.21], [0.02, 1.91, 2.05], [9.02, 2.28, 0.26], [7.84, 10.54, 0.2], [4.18, 0.02, 7.43], [4.32, 0.66, 3.0], [1.21, 7.83, 7.72], [4.75, 8.96, 3.81], [5.14, 7.55, 0.1], [7.1, 6.31, 6.03], [0.77, 6.31, 1.17], [5.46, 5.61, 1.57], [1.57, 3.02, 5.52], [9.96, 9.41, 7.55], [5.45, 6.73, 4.01], [2.61, 1.83, 7.68], [5.14, 4.65, 5.4], [3.65, 6.72, 8.85], [7.45, 8.13, 4.0], [4.7, 6.81, 6.45], [8.49, 1.24, 6.94], [3.12, 3.92, 9.18], [3.31, 5.26, 0.62], [5.67, 9.84, 9.75], [6.63, 10.52, 4.15], [10.49, 7.63, 9.91], [10.09, 4.21, 1.58], [3.08, 9.28, 9.59], [7.66, 9.6, 8.29], [9.79, 7.28, 5.66], [10.42, 1.33, 4.62], [7.65, 8.13, 10.37], [2.5, 9.41, 3.41], [4.87, 0.89, 0.69], [9.78, 3.21, 6.1], [6.41, 9.52, 1.8], [2.06, 1.87, 3.2], [4.93, 1.99, 9.1], [9.33, 0.67, 9.1], [9.33, 8.49, 1.5], [2.98, 2.71, 0.85], [5.79, 8.96, 6.06], [8.68, 3.06, 3.22], [0.7, 9.93, 9.51], [6.31, 7.28, 8.41], [1.91, 4.55, 2.69], [8.66, 0.01, 2.67], [7.06, 5.71, 10.14], [2.9, 6.24, 4.62], [0.48, 5.26, 5.22], [9.01, 10.06, 5.26], [6.88, 1.58, 2.28], [7.27, 7.0, 1.86]], "Mo": [[2.39, 0.53, 5.29], [2.07, 0.35, 1.1], [7.55, 2.99, 8.71], [0.83, 2.08, 9.87], [9.73, 4.66, 9.54], [5.4, 4.68, 8.0]], "P": [[4.54, 8.55, 8.0], [6.52, 0.79, 8.07], [9.06, 6.22, 0.67], [1.83, 10.06, 7.42], [0.24, 3.46, 3.74], [3.46, 3.66, 6.77], [4.79, 0.47, 5.31], [4.16, 4.95, 3.27], [7.94, 8.39, 6.44], [1.3, 4.21, 0.2], [0.05, 5.88, 7.51], [2.6, 7.42, 0.09], [10.23, 0.17, 0.68], [6.76, 2.02, 0.08], [9.7, 8.54, 3.71], [7.74, 5.27, 8.0], [3.08, 0.91, 9.71], [8.81, 5.15, 5.02], [8.12, 1.5, 4.71]]}}, "density": {"method": "The volume that VASP's r²SCAN gave after the learned potential's quench.", "known_error": "Against 31 measured amorphous metals it was 3% high on average, and its root-mean-square error in a change was 9%.", "g_per_cm3": 7.25}}